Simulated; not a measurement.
{"material": "amorphous Sc₀.₇Ta₀.₃O₁.₈ on Si", "family": "amorphous insulators on silicon, germanium and other cubic channels", "design": {"channel": "Si", "host": "Sc", "guest": "Ta", "share": 0.3, "nitrogen": 0}, "what": "one periodic stack of amorphous Sc₀.₇Ta₀.₃O₁.₈ and Si(001), with two interfaces", "formula": "Sc28Ta12O88Si88", "method": "A stack is periodic, with two abrupt interfaces on Si(001), and has no native oxide, interlayer, hydrogen or fixed charge. The insulator has just enough extra anions to take the electrons of the faces' cut bonds. The insulator was melted and quenched between the faces by the learned potential PET-MAD, with every mass set to 25 u, under restraints that keep the channel whole, its back bonds free of anions, the anions apart and the film unpolarised. Then r²SCAN relaxed it for up to about eight steps at one k-point, with the channel's inner planes held, and lined up the two sides by the potentials at their atoms. The insulator's edges are medians over 6 cells of the glass alone, which PET-MAD quenched and r²SCAN relaxed. They are from PBE0 with 1/ε∞ of exact exchange, in one snapshot of PET-MAD's zero-point and 300 K vibrations. The channel's edges are HSE06's at r²SCAN's lattice, with the valence edge raised as spin–orbit coupling raises r²SCAN's. The code is our DFT code, but for the channel's lattice and spin–orbit shift and the glass's ε∞, which are VASP's.", "check_against_measurements": {"summary": "This method failed its check, against internal photoemission from one group on 12 channels and photoemission from seven groups on silicon. Between channels, a change in the insulator's conduction edge over the channel's valence edge was 0.68 eV off (root mean square), where 0.5 was allowed and predicting no change gives 0.70. A change of insulator was 0.69 eV off for electrons, against 0.64, and 0.87 for holes, against 0.92. Without silica, both were about twice as far off as predicting no change. Against internal photoemission, the conduction edges of insulators other than silica lay 0.5 eV too low on silicon, on average, and 0.5 eV too high on germanium. Barriers for holes were 0.7 eV too high on average, and Al₂O₃'s and HfO₂'s on silicon 0.9 to 2.3 eV too high. Nine of the alloy channels weren't compared, SiGe among them. The channel's gap, which the barrier for electrons subtracts, is unchecked, as are the density, the permittivity and the bonds.", "properties": {}}, "caveats": ["The potential feels no long-range field, and it sets where the ions near the interface end up, and so the interface's dipole. Melting eight pairs again in r²SCAN moved their mean barriers by up to 0.7 eV, and the standard errors leave that out.", "A stack has a gap if r²SCAN gives it over 0.3 eV at its one k-point. The others are averaged in, and the mean is unsound if they are the majority.", "By our own rule, a cell is partly crystallised if its cations' strongest Bragg peak is over half a perfect crystal's. Glassy ones have 0.15 to 0.4 of it, and some lie between.", "The hybrid's gaps of these glasses can miss those of real films by about 2 eV either way. Silica's is 9.9 eV against a measured 8.9 (Afanas'ev and Stesmans, 2000)."], "against_photoemission": "This very pair wasn't compared. In the check's Sc₂O₃ on Si, the insulator's conduction edge over the channel's valence edge is 0.33 eV below one group's measured value, and the barrier for holes is 0.51 eV above what follows from that group's gap of the insulator. This design may miss by another amount.", "this_stack": {"electron_barrier_ev": 1.539, "hole_barrier_ev": 3.198, "r2scan_gap_at_one_k_point_ev": 1.268}, "mean_of_all_stacks": {"electron_barrier_ev": 1.297, "hole_barrier_ev": 3.435, "percent_with_a_gap": 100.0}, "partly_crystallised": false, "strongest_bragg_peak_of_the_cations": 0.254, "mean_atom_of_the_channel_faces": {"bonds_to_insulator_anions": 2.0, "bonds_to_insulator_cations": 0.0, "bonds_along_the_face": 0.0, "share_with_under_four_bonds": 0.0}, "largest_force_left_ev_angstrom": 0.124, "quench_ps": 13.8, "structure_from_learned_potential": {"lattice_angstrom": [[10.88, 0.0, 0.0], [0.0, 10.88, 0.0], [0.0, 0.0, 30.955]], "sites_fractional": [["Si", 0.9801, 0.9794, 0.4428], ["Si", 0.2618, 0.2602, 0.4373], ["Si", 0.0102, 0.5309, 0.4393], ["Si", 0.232, 0.7355, 0.4369], ["Si", 0.5185, 0.0111, 0.4419], ["Si", 0.7242, 0.2208, 0.4405], ["Si", 0.4792, 0.4734, 0.4417], ["Si", 0.7707, 0.7759, 0.4344], ["Si", 0.1169, 0.3765, 0.3981], ["Si", 0.3754, 0.1182, 0.3967], ["Si", 0.1231, 0.8797, 0.3961], ["Si", 0.3785, 0.623, 0.3975], ["Si", 0.6253, 0.3715, 0.3976], ["Si", 0.8724, 0.1198, 0.3974], ["Si", 0.625, 0.881, 0.394], ["Si", 0.8762, 0.6315, 0.3921], ["Si", 0.9963, 0.2487, 0.3534], ["Si", 0.25, 0.9998, 0.3519], ["Si", 0.004, 0.7533, 0.3501], ["Si", 0.2482, 0.499, 0.3529], ["Si", 0.4984, 0.2491, 0.3523], ["Si", 0.7511, 0.0014, 0.3504], ["Si", 0.5004, 0.7497, 0.3525], ["Si", 0.7486, 0.4985, 0.3525], ["Si", 0.125, 0.125, 0.3075], ["Si", 0.375, 0.375, 0.3075], ["Si", 0.125, 0.625, 0.3075], ["Si", 0.375, 0.875, 0.3075], ["Si", 0.625, 0.125, 0.3075], ["Si", 0.875, 0.375, 0.3075], ["Si", 0.625, 0.625, 0.3075], ["Si", 0.875, 0.875, 0.3075], ["Si", 0.0, 0.0, 0.2636], ["Si", 0.25, 0.25, 0.2636], ["Si", 0.0, 0.5, 0.2636], ["Si", 0.25, 0.75, 0.2636], ["Si", 0.5, 0.0, 0.2636], ["Si", 0.75, 0.25, 0.2636], ["Si", 0.5, 0.5, 0.2636], ["Si", 0.75, 0.75, 0.2636], ["Si", 0.125, 0.375, 0.2197], ["Si", 0.375, 0.125, 0.2197], ["Si", 0.125, 0.875, 0.2197], ["Si", 0.375, 0.625, 0.2197], ["Si", 0.625, 0.375, 0.2197], ["Si", 0.875, 0.125, 0.2197], ["Si", 0.625, 0.875, 0.2197], ["Si", 0.875, 0.625, 0.2197], ["Si", 0.0, 0.25, 0.1757], ["Si", 0.25, 0.0, 0.1757], ["Si", 0.0, 0.75, 0.1757], ["Si", 0.25, 0.5, 0.1757], ["Si", 0.5, 0.25, 0.1757], ["Si", 0.75, 0.0, 0.1757], ["Si", 0.5, 0.75, 0.1757], ["Si", 0.75, 0.5, 0.1757], ["Si", 0.125, 0.125, 0.1318], ["Si", 0.375, 0.375, 0.1318], ["Si", 0.125, 0.625, 0.1318], ["Si", 0.375, 0.875, 0.1318], ["Si", 0.625, 0.125, 0.1318], ["Si", 0.875, 0.375, 0.1318], ["Si", 0.625, 0.625, 0.1318], ["Si", 0.875, 0.875, 0.1318], ["Si", 0.999, 0.0053, 0.0876], ["Si", 0.2522, 0.2442, 0.0868], ["Si", 0.0064, 0.4955, 0.0874], ["Si", 0.2516, 0.7488, 0.0874], ["Si", 0.5044, 0.9983, 0.0849], ["Si", 0.7499, 0.2471, 0.0871], ["Si", 0.5027, 0.5017, 0.0873], ["Si", 0.7492, 0.7473, 0.0865], ["Si", 0.1234, 0.3619, 0.0421], ["Si", 0.3835, 0.13, 0.0402], ["Si", 0.1317, 0.8845, 0.0457], ["Si", 0.3779, 0.6247, 0.0422], ["Si", 0.6286, 0.3758, 0.0439], ["Si", 0.8741, 0.1256, 0.041], ["Si", 0.6272, 0.8682, 0.0388], ["Si", 0.8812, 0.6215, 0.0446], ["Si", 0.9767, 0.2654, 0.9933], ["Si", 0.2733, 0.9881, 0.998], ["Si", 0.9902, 0.7711, 0.0056], ["Si", 0.2731, 0.4702, 0.0039], ["Si", 0.4894, 0.2776, 0.996], ["Si", 0.7778, 0.9739, 0.9974], ["Si", 0.4731, 0.7694, 0.9938], ["Si", 0.7756, 0.479, 0.0014], ["Ta", 0.4599, 0.3126, 0.6133], ["O", 0.0944, 0.0095, 0.7898], ["Ta", 0.9822, 0.9348, 0.8314], ["O", 0.9716, 0.5656, 0.9048], ["O", 0.3996, 0.2281, 0.562], ["O", 0.1482, 0.4175, 0.7077], ["Ta", 0.0085, 0.2917, 0.6088], ["Ta", 0.7897, 0.1023, 0.7816], ["O", 0.6735, 0.5027, 0.6989], ["O", 0.5513, 0.2348, 0.9517], ["O", 0.3801, 0.3786, 0.9848], ["O", 0.1655, 0.1555, 0.603], ["O", 0.4658, 0.9402, 0.5939], ["O", 0.9394, 0.3642, 0.6662], ["O", 0.4081, 0.1695, 0.6433], ["Sc", 0.404, 0.7695, 0.8825], ["O", 0.8444, 0.9972, 0.7396], ["O", 0.4949, 0.7284, 0.6672], ["Ta", 0.1607, 0.6548, 0.5252], ["O", 0.644, 0.0529, 0.8711], ["O", 0.6593, 0.4539, 0.8742], ["Sc", 0.8541, 0.4543, 0.8733], ["O", 0.9368, 0.897, 0.8921], ["O", 0.5104, 0.278, 0.8523], ["O", 0.2078, 0.516, 0.873], ["O", 0.7125, 0.5414, 0.9601], ["O", 0.3509, 0.2181, 0.7388], ["Sc", 0.4015, 0.8563, 0.535], ["Ta", 0.5231, 0.4583, 0.8323], ["Sc", 0.7353, 0.4723, 0.7608], ["O", 0.2685, 0.9963, 0.5484], ["Sc", 0.7715, 0.4617, 0.6372], ["O", 0.0028, 0.3665, 0.8485], ["O", 0.8072, 0.7159, 0.7576], ["Ta", 0.1723, 0.3851, 0.8311], ["Sc", 0.1749, 0.8081, 0.6872], ["O", 0.0411, 0.032, 0.4862], ["O", 0.2334, 0.2297, 0.4883], ["Sc", 0.3495, 0.3694, 0.5196], ["O", 0.0081, 0.7018, 0.5479], ["O", 0.4605, 0.586, 0.8701], ["O", 0.7679, 0.7712, 0.5731], ["O", 0.1269, 0.4305, 0.6164], ["Sc", 0.0797, 0.0538, 0.6549], ["Ta", 0.977, 0.6244, 0.7768], ["O", 0.7618, 0.8167, 0.6576], ["O", 0.9221, 0.4894, 0.738], ["O", 0.1914, 0.6492, 0.6571], ["O", 0.0198, 0.2664, 0.5453], ["O", 0.4141, 0.4585, 0.5735], ["O", 0.8777, 0.3779, 0.9848], ["O", 0.9057, 0.1099, 0.8294], ["O", 0.2407, 0.9474, 0.6418], ["O", 0.21, 0.7631, 0.8961], ["Sc", 0.8984, 0.7696, 0.6167], ["O", 0.6166, 0.1214, 0.4536], ["O", 0.1096, 0.0191, 0.8722], ["O", 0.1143, 0.5317, 0.7937], ["O", 0.0147, 0.7736, 0.8124], ["Ta", 0.3323, 0.0477, 0.6046], ["O", 0.8315, 0.2546, 0.7585], ["O", 0.2189, 0.0229, 0.95], ["Sc", 0.7061, 0.7302, 0.8157], ["O", 0.3453, 0.0864, 0.8106], ["Ta", 0.2195, 0.0898, 0.7564], ["Ta", 0.1308, 0.6093, 0.9154], ["O", 0.6191, 0.5786, 0.6194], ["O", 0.2046, 0.4909, 0.5262], ["O", 0.1471, 0.2826, 0.7797], ["Sc", 0.2764, 0.0886, 0.8776], ["O", 0.8795, 0.8692, 0.4539], ["O", 0.6234, 0.3285, 0.6176], ["O", 0.5199, 0.7278, 0.5561], ["O", 0.7448, 0.5176, 0.5382], ["O", 0.261, 0.7002, 0.5699], ["O", 0.7329, 0.0085, 0.9496], ["O", 0.7131, 0.7333, 0.8833], ["O", 0.8923, 0.8752, 0.9878], ["O", 0.0109, 0.8772, 0.6629], ["O", 0.8019, 0.9076, 0.8216], ["O", 0.3676, 0.3676, 0.4484], ["O", 0.7832, 0.2755, 0.4834], ["Sc", 0.8629, 0.83, 0.7105], ["O", 0.6134, 0.0923, 0.7833], ["Sc", 0.041, 0.535, 0.6753], ["O", 0.1018, 0.1456, 0.7112], ["O", 0.5945, 0.3609, 0.78], ["Sc", 0.751, 0.9152, 0.894], ["Sc", 0.9924, 0.207, 0.8833], ["O", 0.8206, 0.276, 0.8916], ["Sc", 0.514, 0.9866, 0.8326], ["O", 0.8988, 0.6012, 0.6386], ["Sc", 0.2664, 0.5441, 0.6119], ["Sc", 0.5705, 0.5572, 0.5528], ["Sc", 0.4741, 0.2234, 0.788], ["Sc", 0.1359, 0.1246, 0.5301], ["O", 0.9437, 0.1422, 0.6296], ["O", 0.4946, 0.4912, 0.4938], ["O", 0.8618, 0.3702, 0.5894], ["O", 0.6093, 0.5779, 0.7975], ["Sc", 0.6164, 0.6061, 0.913], ["O", 0.0631, 0.7393, 0.9602], ["O", 0.1973, 0.2536, 0.8711], ["O", 0.5312, 0.8113, 0.83], ["O", 0.4689, 0.9403, 0.4835], ["O", 0.3701, 0.8766, 0.988], ["O", 0.4172, 0.541, 0.7286], ["Ta", 0.5164, 0.5657, 0.6808], ["Sc", 0.8694, 0.3774, 0.5241], ["Sc", 0.099, 0.8991, 0.9251], ["O", 0.2666, 0.7667, 0.4884], ["O", 0.3533, 0.4034, 0.8069], ["Sc", 0.6082, 0.7792, 0.6142], ["O", 0.9495, 0.5126, 0.4868], ["O", 0.846, 0.5557, 0.8159], ["Sc", 0.8277, 0.6706, 0.5237], ["O", 0.3998, 0.4466, 0.6527], ["O", 0.7154, 0.7055, 0.4753], ["O", 0.0195, 0.21, 0.9476], ["O", 0.1215, 0.6343, 0.4539], ["O", 0.0334, 0.7076, 0.7229], ["Sc", 0.6433, 0.2242, 0.8969], ["O", 0.2038, 0.5289, 0.9619], ["Sc", 0.2983, 0.4002, 0.7393], ["O", 0.2538, 0.9473, 0.7275], ["O", 0.4943, 0.7275, 0.9428], ["O", 0.3969, 0.9516, 0.8823], ["Sc", 0.0065, 0.3108, 0.7288]]}, "structure_after_r2scan": {"lattice_angstrom": [[10.88, 0.0, 0.0], [0.0, 10.88, 0.0], [0.0, 0.0, 30.955]], "sites_fractional": [["Si", 0.9769, 0.9789, 0.4426], ["Si", 0.2588, 0.2638, 0.4368], ["Si", 0.0078, 0.5324, 0.4395], ["Si", 0.2302, 0.7372, 0.4361], ["Si", 0.5166, 0.0145, 0.4421], ["Si", 0.722, 0.2221, 0.4406], ["Si", 0.4767, 0.4755, 0.4409], ["Si", 0.7678, 0.7767, 0.4346], ["Si", 0.1139, 0.3779, 0.3981], ["Si", 0.373, 0.1202, 0.3972], ["Si", 0.1209, 0.8809, 0.396], ["Si", 0.3771, 0.625, 0.3974], ["Si", 0.6239, 0.3729, 0.3978], ["Si", 0.8701, 0.1207, 0.3979], ["Si", 0.6227, 0.8827, 0.3946], ["Si", 0.8736, 0.6323, 0.3925], ["Si", 0.995, 0.2479, 0.3532], ["Si", 0.2497, 0.0001, 0.3517], ["Si", 0.003, 0.7525, 0.3501], ["Si", 0.2475, 0.4992, 0.3527], ["Si", 0.4977, 0.2493, 0.3523], ["Si", 0.7504, 0.0011, 0.3505], ["Si", 0.5006, 0.7508, 0.3523], ["Si", 0.748, 0.4982, 0.3523], ["Si", 0.125, 0.125, 0.3075], ["Si", 0.375, 0.375, 0.3075], ["Si", 0.125, 0.625, 0.3075], ["Si", 0.375, 0.875, 0.3075], ["Si", 0.625, 0.125, 0.3075], ["Si", 0.875, 0.375, 0.3075], ["Si", 0.625, 0.625, 0.3075], ["Si", 0.875, 0.875, 0.3075], ["Si", 0.0, 0.0, 0.2636], ["Si", 0.25, 0.25, 0.2636], ["Si", 0.0, 0.5, 0.2636], ["Si", 0.25, 0.75, 0.2636], ["Si", 0.5, 0.0, 0.2636], ["Si", 0.75, 0.25, 0.2636], ["Si", 0.5, 0.5, 0.2636], ["Si", 0.75, 0.75, 0.2636], ["Si", 0.125, 0.375, 0.2197], ["Si", 0.375, 0.125, 0.2197], ["Si", 0.125, 0.875, 0.2197], ["Si", 0.375, 0.625, 0.2197], ["Si", 0.625, 0.375, 0.2197], ["Si", 0.875, 0.125, 0.2197], ["Si", 0.625, 0.875, 0.2197], ["Si", 0.875, 0.625, 0.2197], ["Si", 0.0, 0.25, 0.1757], ["Si", 0.25, 0.0, 0.1757], ["Si", 0.0, 0.75, 0.1757], ["Si", 0.25, 0.5, 0.1757], ["Si", 0.5, 0.25, 0.1757], ["Si", 0.75, 0.0, 0.1757], ["Si", 0.5, 0.75, 0.1757], ["Si", 0.75, 0.5, 0.1757], ["Si", 0.125, 0.125, 0.1318], ["Si", 0.375, 0.375, 0.1318], ["Si", 0.125, 0.625, 0.1318], ["Si", 0.375, 0.875, 0.1318], ["Si", 0.625, 0.125, 0.1318], ["Si", 0.875, 0.375, 0.1318], ["Si", 0.625, 0.625, 0.1318], ["Si", 0.875, 0.875, 0.1318], ["Si", 0.9986, 0.0053, 0.0881], ["Si", 0.2517, 0.2451, 0.0872], ["Si", 0.0058, 0.4955, 0.0878], ["Si", 0.2519, 0.7492, 0.0879], ["Si", 0.5034, 0.9984, 0.0855], ["Si", 0.7496, 0.2477, 0.0875], ["Si", 0.5027, 0.5015, 0.0877], ["Si", 0.7495, 0.747, 0.0871], ["Si", 0.1227, 0.3626, 0.0426], ["Si", 0.3827, 0.1305, 0.0409], ["Si", 0.1315, 0.8847, 0.0466], ["Si", 0.3774, 0.625, 0.0429], ["Si", 0.628, 0.376, 0.0443], ["Si", 0.8731, 0.1254, 0.0417], ["Si", 0.6265, 0.8682, 0.04], ["Si", 0.8805, 0.6212, 0.0451], ["Si", 0.9756, 0.2648, 0.995], ["Si", 0.2719, 0.9885, 0.9993], ["Si", 0.9896, 0.7718, 0.0074], ["Si", 0.2728, 0.471, 0.0052], ["Si", 0.4885, 0.2781, 0.9972], ["Si", 0.7766, 0.973, 0.9992], ["Si", 0.4722, 0.7711, 0.9958], ["Si", 0.7754, 0.4787, 0.0022], ["Ta", 0.4545, 0.3172, 0.6127], ["O", 0.0941, 0.0176, 0.7924], ["Ta", 0.9802, 0.9387, 0.8329], ["O", 0.9701, 0.5656, 0.9074], ["O", 0.3918, 0.2349, 0.5615], ["O", 0.1424, 0.4239, 0.7092], ["Ta", 0.0043, 0.294, 0.6094], ["Ta", 0.7868, 0.0974, 0.7823], ["O", 0.6668, 0.5094, 0.6978], ["O", 0.549, 0.2368, 0.9523], ["O", 0.3797, 0.3798, 0.9861], ["O", 0.1583, 0.1596, 0.6043], ["O", 0.4583, 0.9436, 0.5946], ["O", 0.9363, 0.3689, 0.6667], ["O", 0.4019, 0.1739, 0.6427], ["Sc", 0.4011, 0.7735, 0.884], ["O", 0.8412, 0.9902, 0.7408], ["O", 0.4854, 0.7328, 0.6665], ["Ta", 0.154, 0.6604, 0.5242], ["O", 0.6415, 0.058, 0.8722], ["O", 0.6552, 0.4565, 0.875], ["Sc", 0.8509, 0.4592, 0.875], ["O", 0.9338, 0.8986, 0.893], ["O", 0.5067, 0.2817, 0.8521], ["O", 0.2046, 0.5198, 0.8738], ["O", 0.7134, 0.5393, 0.96], ["O", 0.3472, 0.2241, 0.7398], ["Sc", 0.3945, 0.8603, 0.5344], ["Ta", 0.5193, 0.463, 0.8331], ["Sc", 0.7274, 0.491, 0.76], ["O", 0.2618, 0.0017, 0.5488], ["Sc", 0.7651, 0.4691, 0.6359], ["O", 0.0, 0.3701, 0.8503], ["O", 0.7998, 0.7109, 0.7575], ["Ta", 0.1688, 0.3886, 0.8327], ["Sc", 0.1693, 0.8099, 0.6866], ["O", 0.037, 0.0333, 0.4862], ["O", 0.2284, 0.2355, 0.4881], ["Sc", 0.3452, 0.375, 0.5189], ["O", 0.0037, 0.7093, 0.5483], ["O", 0.4582, 0.5904, 0.8715], ["O", 0.7615, 0.7738, 0.5729], ["O", 0.1224, 0.4329, 0.6173], ["Sc", 0.0725, 0.0564, 0.6561], ["Ta", 0.9739, 0.6262, 0.7774], ["O", 0.755, 0.8187, 0.6573], ["O", 0.915, 0.4905, 0.7398], ["O", 0.1868, 0.6529, 0.6554], ["O", 0.0143, 0.2688, 0.546], ["O", 0.4113, 0.4641, 0.5727], ["O", 0.877, 0.377, 0.9861], ["O", 0.9007, 0.11, 0.8313], ["O", 0.2339, 0.9512, 0.6421], ["O", 0.2074, 0.7669, 0.8981], ["Sc", 0.8922, 0.7743, 0.616], ["O", 0.615, 0.1234, 0.455], ["O", 0.1064, 0.0214, 0.8742], ["O", 0.1112, 0.5352, 0.7943], ["O", 0.0091, 0.7778, 0.8119], ["Ta", 0.3252, 0.0511, 0.6048], ["O", 0.8342, 0.2456, 0.7587], ["O", 0.218, 0.0244, 0.9513], ["Sc", 0.7047, 0.7342, 0.8179], ["O", 0.3438, 0.0912, 0.8111], ["Ta", 0.2162, 0.0947, 0.7571], ["Ta", 0.129, 0.6119, 0.9173], ["O", 0.6133, 0.585, 0.6188], ["O", 0.1998, 0.4973, 0.5303], ["O", 0.1443, 0.2877, 0.7807], ["Sc", 0.2728, 0.0912, 0.878], ["O", 0.8774, 0.8684, 0.4551], ["O", 0.6179, 0.3331, 0.6174], ["O", 0.5134, 0.7332, 0.5562], ["O", 0.743, 0.5223, 0.5397], ["O", 0.2555, 0.7101, 0.5683], ["O", 0.7307, 0.0049, 0.9512], ["O", 0.7147, 0.7328, 0.8849], ["O", 0.8925, 0.8764, 0.9896], ["O", 0.0048, 0.8786, 0.6629], ["O", 0.7984, 0.9106, 0.8228], ["O", 0.3646, 0.3708, 0.4484], ["O", 0.7814, 0.2784, 0.4836], ["Sc", 0.8576, 0.8267, 0.7101], ["O", 0.6107, 0.0951, 0.784], ["Sc", 0.0385, 0.5379, 0.6744], ["O", 0.0983, 0.15, 0.7122], ["O", 0.5949, 0.3693, 0.7811], ["Sc", 0.747, 0.9174, 0.8951], ["Sc", 0.9872, 0.2098, 0.8849], ["O", 0.8174, 0.2804, 0.8928], ["Sc", 0.511, 0.9915, 0.8336], ["O", 0.8941, 0.6066, 0.639], ["Sc", 0.2598, 0.5488, 0.6084], ["Sc", 0.5665, 0.5635, 0.5515], ["Sc", 0.4748, 0.2286, 0.7876], ["Sc", 0.1301, 0.1287, 0.5291], ["O", 0.9375, 0.147, 0.6317], ["O", 0.4918, 0.4947, 0.4933], ["O", 0.8579, 0.3731, 0.5901], ["O", 0.6029, 0.5867, 0.7989], ["Sc", 0.614, 0.6081, 0.9146], ["O", 0.0617, 0.7401, 0.9618], ["O", 0.1965, 0.2576, 0.8721], ["O", 0.5329, 0.8166, 0.8333], ["O", 0.4653, 0.9446, 0.4839], ["O", 0.3695, 0.878, 0.9893], ["O", 0.4144, 0.5422, 0.728], ["Ta", 0.5088, 0.5702, 0.6791], ["Sc", 0.865, 0.3809, 0.5244], ["Sc", 0.0948, 0.9024, 0.9274], ["O", 0.2628, 0.7715, 0.4877], ["O", 0.3499, 0.4111, 0.808], ["Sc", 0.6017, 0.7848, 0.6138], ["O", 0.9483, 0.5165, 0.4877], ["O", 0.8445, 0.5628, 0.8181], ["Sc", 0.8248, 0.6752, 0.523], ["O", 0.393, 0.4514, 0.651], ["O", 0.7098, 0.708, 0.4757], ["O", 0.0163, 0.2083, 0.9489], ["O", 0.1206, 0.6351, 0.4542], ["O", 0.0301, 0.7082, 0.7231], ["Sc", 0.6394, 0.231, 0.897], ["O", 0.2046, 0.5302, 0.9629], ["Sc", 0.2915, 0.4053, 0.7409], ["O", 0.2463, 0.9507, 0.7284], ["O", 0.4946, 0.7313, 0.9444], ["O", 0.3939, 0.9554, 0.8831], ["Sc", 0.0001, 0.3142, 0.7294]]}, "definitions": "The barrier for holes is the channel's valence edge less the insulator's, and that for electrons is the insulator's conduction edge less the channel's. By our own rule, the glass's valence edge passes over one filled level for every 20 anions, which in oxides usually puts it 0.2 to 0.7 eV under the highest, and with nitrogen can put it further. Its conduction edge passes over up to as many empty levels that are spread over fewer than ten atoms.", "run_times": ["r²SCAN and HSE06 on the channel's crystal in our DFT code (8 atoms): 26 s on 16 vCPUs (Intel Xeon).", "melt, quench and vibrations of the glass with PET-MAD, 6 runs (101 atoms): 3,150 to 4,320 s each on 4 vCPUs (AMD EPYC).", "r²SCAN relaxation of the glass in our DFT code, 6 runs (101 atoms): 267 to 1,305 s each on 16 vCPUs (AMD EPYC, Intel Xeon).", "levels of the glass in our DFT code, once with HSE06 and twice with dielectric-dependent PBE0, 6 runs (101 atoms): 251 to 356 s each on 16 vCPUs (AMD EPYC).", "melt and quench of the insulator on the channel with PET-MAD, 10 runs (216 atoms): 497 to 1,253 s each on 16 vCPUs (AMD EPYC, Intel Xeon).", "r²SCAN relaxation of the stack in our DFT code, 10 runs (216 atoms): 117 to 337 s each on 16 vCPUs (AMD EPYC, Intel Xeon)."]}